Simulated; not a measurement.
{"formula": "PbAlO(BO3)", "space_group": "Pnma", "property": "relaxed structure and ground state", "method": {"name": "PBE0", "program": "dft", "in_general": "The crystal is relaxed with density functional theory in a plane-wave PAW code, using PBE0, a hybrid functional with a quarter of exact exchange, with spin. DFT starts from a learned potential's guess (PET-MAD or PET-OMat) where that lies near the starting structure, and from the starting structure too where the guess goes far. A few collinear magnetic orders are tried wherever a moment survives, and the relaxation keeps the starting symmetry unless such an order lowers it. All this is at 0 K, for perfectly ordered crystals, without zero-point energy, spin–orbit coupling, a Hubbard U or long-range dispersion forces. Here r²SCAN relaxes each crystal first and searches its magnetic orders. PBE0 then relaxes it again on a coarser k-mesh, and its energy is corrected to the usual mesh by the change that r²SCAN shows between the two. In HSE06, where we tested it, that leaves an error of about 2 meV per atom in an insulator, and up to 20 in a metal. Where both functionals give a crystal no moments and a gap of over 0.15 eV, and r²SCAN shows that the coarser mesh displaces its structure, that is corrected in the same way.", "caveats": ["Here k is in the reciprocal axes of the conventional cell. PBE0 is meant for wide gaps. In our tests, those that it put under 5 eV were 0.5 eV too wide on average, though ZnO's and AgCl's were a little too narrow.", "Spin–orbit coupling, which is left out, may narrow this gap. In our tests on 186 insulators with lead, pooled over methods from PBE and r²SCAN to hybrids and G₀W₀, it took 0.3 eV off the gap in the median, and up to 1.4."]}, "structure": {"cell": {"a": 7.121, "b": 5.747, "c": 7.99}, "sites": [["Pb", "4c", 0.0778, 0.25, 0.362], ["Al", "4a", 0, 0, 0], ["B", "4c", 0.2706, 0.25, 0.7568], ["O", "4c", 0.1621, 0.25, 0.8988], ["O", "4c", 0.4053, 0.25, 0.3873], ["O", "8d", 0.1724, 0.5444, 0.1844]], "relaxed_in": "PBE0", "starting_structure": "a measured one from the Crystallography Open Database", "before_relaxation": {"space_group": "Pnma", "cell": {"a": 6.921, "b": 5.713, "c": 8.021}, "sites": [["Pb", "4c", 0.0623, 0.25, 0.3619], ["Al", "4a", 0, 0, 0], ["B", "4c", 0.2701, 0.25, 0.7585], ["O", "4c", 0.1669, 0.25, 0.9039], ["O", "4c", 0.4002, 0.25, 0.3885], ["O", "8d", 0.1722, 0.5436, 0.1844]]}}, "values": {"volume_Å3_per_atom": 11.68, "density_g_per_cm3": 6.28, "formation_energy_eV_per_atom": -2.404, "band_gap_eV": 4.86, "least_direct_gap_eV": 4.98, "magnetic_order": "none"}, "measured": ["Measured at an unlisted temperature: a = 6.921 Å, b = 5.713 Å and c = 8.021 Å (Park et al., Solid State Sciences 5, 565, 2003; COD 1533961). The relaxed volume is 3.1% larger. In the measured cell, the relaxed fractional coordinates put every atom within 0.11 Å of its measured place."], "notes_on_the_results": {"notes": ["Relaxed PbAlO(BO₃): space group Pnma, 28 atoms in the primitive cell, 11.68 Å³ per atom, 6.28 g/cm³", "Neighbours: Pb has 4 O (2 at 2.31 and 2 at 2.34 Å) [PbO₄, all to one side, with angles of 68, 76, 94 and 127°]. Al has 6 O (2 at 1.82, 2 at 1.93 and 2 at 2.01 Å) [AlO₆ octahedron, uneven bonds, angles 81 to 99°]. B has 3 O (1 at 1.37 and 2 at 1.38 Å). O1 has 1 B at 1.37 Å and 2 Al at 2.01 Å. O2 has 2 Al at 1.82 Å (104° apart) and 2 Pb at 2.34 Å. O3 has 1 B at 1.38 Å, 1 Al at 1.93 Å (B–O–Al 128°) and 1 Pb at 2.31 Å. The shortest Al–Al distance is 2.87 Å, Pb–Al 3.28 Å and Pb–Pb 3.79 Å.", "Formation energy: −2.404 eV per atom, from fcc Pb (space group Fm-3m), fcc Al (space group Fm-3m), α-rhombohedral B (space group R-3m) and O₂ molecules.", "Magnetism: no moments.", "r²SCAN had relaxed the crystal to 11.60 Å³ per atom.", "Band gap (PBE0): 4.86 eV, indirect, from Γ to a point near k = (0.04, 0.23, 0.29). The least direct gap is 4.98 eV, at a point near k = (0, 0.13, 0). Spin–orbit coupling, which is left out, may narrow this gap. In our tests on 186 insulators with lead, pooled over methods from PBE and r²SCAN to hybrids and G₀W₀, it took 0.3 eV off the gap in the median, and up to 1.4. On this structure r²SCAN's gap is 3.55 eV, and its least direct gap is 3.66 eV. Here k is in the reciprocal axes of the conventional cell. PBE0 is meant for wide gaps. In our tests, those that it put under 5 eV were 0.5 eV too wide on average, though ZnO's and AgCl's were a little too narrow."]}, "run_times": {"this_calculation": ["r²SCAN single point, 3 runs (28 atoms): from 9 s (12 k-points) to 23 s (120 k-points) on 4 vCPUs, summing to 50 s.", "r²SCAN single point (28 atoms, 120 k-points): 8 s on 16 vCPUs (AMD EPYC).", "r²SCAN relaxation (28 atoms, 36 k-points, 6 steps): 18 s on 4 vCPUs (Intel Xeon 6975P-C).", "PBE0 relaxation (28 atoms, 12 k-points, 7 steps): 42 s on 16 vCPUs (AMD EPYC).", "r²SCAN single point with band energies (28 atoms, 36 k-points, bands at 56 k-points): 20 s on 16 vCPUs (Intel Xeon).", "r²SCAN single point with band energies, 3 runs (28 atoms, 36 k-points): from 9 s (bands at 7 k-points) to 15 s (bands at 15 k-points) on 4 vCPUs (AMD EPYC), summing to 38 s.", "PBE0 single point with band energies (28 atoms, 16 k-points, bands at 2 k-points): 37 s on 16 vCPUs (Intel Xeon).", "Together these used 36 vCPU-minutes."]}}